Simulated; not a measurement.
{"formula": "C15H20N4", "space_group": "C2/m", "property": "relaxed structure and formation energy", "method": {"name": "r²SCAN+rVV10", "program": "dft", "known_error": "On molecular and organic crystals with hydrogen in our tests, none with a Hubbard U, it put 14 formation energies 0.1 eV per atom below their measured enthalpies, and made volumes 5% too small, on average. Its competing phases and elements may have used any of our builds. Put on one zero, their energies agreed within 0.13 meV per atom in nine of ten, but about one magnetic run in fifty ended in another state."}, "notes": ["A learned potential took the relaxation's first steps, and DFT finished it. No distortion of lower symmetry was looked for, except any that an order of spins or orbitals brings, so the crystal may be unstable against one.", "The hull is built from a list of measured and predicted phases of these elements, in the same method. Most of those were relaxed by a learned potential and then loosely by DFT, which in a few left the potential's cell as it was.", "The formation energy leaves out zero-point energy, which matters with so much hydrogen.", "The cohesive energy is relative to free atoms, and not to free molecules.", "An organic compound can lie far above the hull and still keep, since its bonds change only over high barriers.", "The groups are judged by their atoms' distances, and leave out bonds to metals.", "A label such as C1 counts that element's sites, in the structure's order.", "The formation energy is relative to graphite, H₂ molecules and N₂ molecules.", "Our list of phases has no other structure of this formula, so none was compared.", "In a crystal of molecules, the gap in r²SCAN+rVV10 was typically 35 to 45% narrower than by G₀W₀ in our tests."], "values": {"formation_energy_eV_per_atom": 0.002, "energy_above_hull_meV_per_atom": 217, "cohesive_energy_eV_per_atom": 4.65, "band_gap_eV": 2.36, "gap_is_direct": false, "least_direct_gap_eV": 2.41, "density_g_per_cm3": 1.48, "volume_Å3_per_atom": 7.37, "magnetic_order": "none", "covalent_groups_of_non_metals_per_formula_unit": {"C15H20N4": 1}, "dimensions_of_bonding": 0, "is_polar": false, "nearest_neighbours_Å": {"C–H": 1.08, "N–N": 1.25}, "neighbours": {"C1, C4 and C7": "2 H at 1.08 to 1.09 Å (107° apart) and 2 C at 1.53 to 1.54 Å (C–C–C 95 to 108°)", "C2, C3 and C5": "1 H at 1.09 Å and 3 C at 1.54 to 1.55 Å", "C6 and C8": "1 H at 1.09 Å, 1 N at 1.48 Å and 2 C at 1.53 to 1.54 Å", "H1, H2, H3, H4, H5, H6, H7, H8, H9, H10 and H11": "1 C at 1.08 to 1.09 Å", "N1 and N2": "1 N at 1.25 Å and 1 C at 1.48 Å (N–N–C 115°)"}, "lowest_mixture_of_other_formulas": [{"formula": "NH3", "space_group": "P2_13", "share_of_atoms": 0.41, "formation_energy_eV_per_atom": -0.365, "structure_is_from": "the Materials Project"}, {"formula": "C", "share_of_atoms": 0.333}, {"formula": "CH4", "space_group": "I-43m", "share_of_atoms": 0.256, "formation_energy_eV_per_atom": -0.258, "structure_is_from": "the Materials Project"}], "energy_above_that_mixture_meV_per_atom": 217}, "structure": {"cell": {"a": 8.243, "b": 10.042, "c": 14.006, "beta": 97.66}, "sites": [["C", "4i", 0.081, 0, 0.1928], ["C", "8j", 0.0044, 0.1127, 0.2463], ["C", "8j", 0.0592, 0.0774, 0.3533], ["C", "8j", 0.1265, 0.4235, 0.6489], ["C", "8j", 0.18, 0.0774, 0.7701], ["C", "8j", 0.2165, 0.3758, 0.136], ["C", "8j", 0.2231, 0.0765, 0.9572], ["C", "8j", 0.2288, 0.1246, 0.4008], ["H", "4i", 0.0428, 0, 0.1158], ["H", "4i", 0.2137, 0, 0.2029], ["H", "8j", 0.0298, 0.1164, 0.6025], ["H", "8j", 0.0134, 0.3854, 0.6085], ["H", "8j", 0.0304, 0.2148, 0.2269], ["H", "8j", 0.1032, 0.1203, 0.9619], ["H", "8j", 0.1347, 0.3817, 0.7213], ["H", "8j", 0.1932, 0.3859, 0.9817], ["H", "8j", 0.2004, 0.268, 0.1354], ["H", "8j", 0.2398, 0.1164, 0.7108], ["H", "8j", 0.2314, 0.2321, 0.4115], ["N", "8j", 0.0533, 0.4378, 0.137], ["N", "8j", 0.2516, 0.0621, 0.4977]], "relaxed_in": "r²SCAN+rVV10", "before_relaxation": {"source": "a measured one from the Crystallography Open Database", "space_group": "C2/m", "cell": {"a": 8.352, "b": 10.223, "c": 14.231, "beta": 97.97}, "sites": [["C", "4i", 0.0802, 0, 0.1941], ["C", "8j", 0.0046, 0.1105, 0.2462], ["C", "8j", 0.0595, 0.0757, 0.3518], ["C", "8j", 0.1291, 0.4254, 0.6474], ["C", "8j", 0.1769, 0.0759, 0.7706], ["C", "8j", 0.2192, 0.3782, 0.1366], ["C", "8j", 0.2235, 0.0748, 0.9554], ["C", "8j", 0.2271, 0.1217, 0.3996], ["H", "4i", 0.0431, 0, 0.125], ["H", "4i", 0.1998, 0, 0.2065], ["H", "8j", 0.0243, 0.1072, 0.6097], ["H", "8j", 0.0269, 0.3923, 0.6119], ["H", "8j", 0.032, 0.2011, 0.2272], ["H", "8j", 0.1132, 0.108, 0.9593], ["H", "8j", 0.1384, 0.3923, 0.7133], ["H", "8j", 0.2032, 0.392, 0.989], ["H", "8j", 0.21, 0.2806, 0.1362], ["H", "8j", 0.2281, 0.1075, 0.7153], ["H", "8j", 0.229, 0.2192, 0.405], ["N", "8j", 0.057, 0.4382, 0.1381], ["N", "8j", 0.2479, 0.0613, 0.4961]]}}, "measured": ["Measured at 113 K: a = 8.352 Å, b = 10.223 Å, c = 14.231 Å and β = 97.97° (Journal of the American Chemical Society, 1997; COD 4116994). The relaxed volume is 4.5% smaller. In the measured cell, the relaxed fractional coordinates put every atom but H within 0.04 Å of its measured place, and every H within 0.17 Å. A measured place of H is often rough, above all where it was found with X-rays, which hardly see H and put it too near the atom that it is bonded to."], "notes_on_the_results": {"notes": ["The strongest bonds, judged by their lengths, form separate C₁₅H₂₀N₄ groups, and the shortest contact between those is H–H at 2.09 Å. Between atoms other than H it is C–N at 3.45 Å.", "No moments survive from a start with parallel spins.", "The band gap is indirect, from a point near k = (0.4, 0.13, 0.33) to the zone-boundary point k = (0, 1, 0). The least direct gap lies at a point near k = (0.4, 0.2, 0.25). Here k is in the reciprocal axes of the conventional cell."]}, "run_times": {"relaxation_and_ground_state": ["The learned potential PET-MAD, first guess at the structure, which DFT may not use (78 atoms): 37 s on 4 vCPUs (Intel Xeon).", "r²SCAN+rVV10 single point (78 atoms, 18 k-points, spin-polarised): 14 s on 16 vCPUs (AMD EPYC).", "r²SCAN+rVV10 relaxation, 2 runs (78 atoms): 18 s (18 k-points, 11 steps) and 18 s (72 k-points, 2 steps) on 16 vCPUs (AMD EPYC).", "r²SCAN+rVV10 single point with band energies, 3 runs (78 atoms, 18 k-points): from 9 s (bands at 15 k-points) to 13 s (bands at 54 k-points) on 16 vCPUs (AMD EPYC), summing to 35 s.", "Together these used 25 vCPU-minutes."]}}